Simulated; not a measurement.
{"formula": "CoAl2", "space_group": "I4/mmm", "property": "orbital make-up of the electronic states", "method": {"name": "r²SCAN, with Löwdin's projections of the states", "program": "our DFT code", "known_error": "In our tests on 61 crystals, our DFT code and VASP agreed within 0.05 eV on a centre and 1 point on a share nine times in ten, but another choice of orbitals often changes a share by 10 to 60% of itself, and typically moves a centre by 0.1 eV, or by 0.3 for an early metal's d and 0.7 for a metal's p."}, "notes": ["Our DFT code projects the states on free atoms' orbitals, made orthogonal by Löwdin's method, and our own script averages over energy, so counts and shares are approximate.", "A shell's centre is the mean energy of the middle 80% of its filled states, over all its element's atoms, and its marks are the means around their 10% and 90% points. Its count includes its share of the bonds, so a formally empty shell has one too.", "Energies are from the Fermi level, and states are counted down to −12 eV, or −17 for Al 3p. A shell may have gaps between its marks, so its centre is a mean and needn't be a level. Weight in a distant band can pull a mark far out, and the centre too.", "Densities of states are of both spins, and are converged to about 5%, except beside narrow peaks and in dips. Those at the Fermi level are averaged over about 0.1 eV, so beside a steep edge they take in its tail.", "The rest of the states lies in shells that aren't named, such as most elements' outer s, or in no orbital, as between the atoms. Most metals' empty p shells aren't projected on, so their neighbours' counts and shares take in part of that weight.", "The remaining notes are on the crystal's structure and ground state.", "r²SCAN puts the magnetic metals Cr, Fe and Co too low in energy beside many of their compounds, so one that has been made can seem unstable, most of all where that element is among its competing phases.", "r²SCAN can give a metal moments that are too large, or that the real one lacks, and can choose the wrong order."], "caution": "Some of these results are doubtful; see the notes after them.", "values": {"filled_shells": {"Co 3d": {"electrons_per_atom": 8.0, "centre_eV": -2.99, "lower_mark_eV": -4.8, "upper_mark_eV": -1.9}, "Al 3p": {"electrons_per_atom": 2.3, "centre_eV": -5.1, "lower_mark_eV": -9.4, "upper_mark_eV": -1.9}}, "states_at_the_fermi_level_per_eV_per_atom": 0.2, "mean_states_per_eV_per_atom_in_ranges_from_the_fermi_level": {"−1.5 to 0 eV": 0.12, "−0.3 to 0 eV": 0.1, "0 to 0.3 eV": 0.78, "0 to 1.5 eV": 0.54}, "shares_at_the_fermi_level_percent": {"Co 3d": 72, "Al 3p": 16, "the rest": 12}, "states_at_the_fermi_level_per_eV_per_atom_of_its_element": {"Co 3d": 0.43, "Al 3p": 0.049}}, "structure": {"cell": {"a": 3.032, "c": 8.355}, "sites": [["Co", "2a", 0, 0, 0], ["Al", "4e", 0, 0, 0.3455]], "relaxed_in": "r²SCAN", "starting_structure": "a calculated one from the Alexandria database"}, "ground_state": {"method": "r²SCAN", "program": "our DFT code", "energy_above_hull_meV_per_atom": 49, "magnetic_order": "ferromagnetic"}, "notes_on_the_results": {"notes": ["Averaged over about 0.1 eV, the curve that gives the ranges' means has 0.363 at its own Fermi level, so the figures at the Fermi level depend much on how the states are smeared and sampled.", "Within 1.5 eV of the Fermi level the density of states, per eV and atom and averaged over about 0.1 eV, is highest (0.89) at +0.15 eV. It stays above half of that from +0.03 to +0.42 eV. Within 1.5 eV of the Fermi level it is lowest (0.080) at −1.05 eV."]}, "run_times": {"this_property": ["Our DFT code, r²SCAN single point with density of states (3 atoms, 12×12×12 k-mesh, 23×23×23 k-mesh for the density of states, spin-polarised): 13 s on 16 vCPUs (AMD EPYC)."]}}